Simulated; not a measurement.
{"formula": "Ag3PSe4", "space_group": "P-43n", "property": "orbital make-up of the electronic states", "method": {"name": "r²SCAN, with Löwdin's projections of the states", "program": "our DFT code", "known_error": "In our tests on 61 crystals, our DFT code and VASP agreed within 0.05 eV on a centre and 1 point on a share nine times in ten, but another choice of orbitals often changes a share by 10 to 60% of itself, and typically moves a centre by 0.1 eV, or by 0.3 for an early metal's d and 0.7 for a metal's p."}, "notes": ["Our DFT code projects the states on free atoms' orbitals, made orthogonal by Löwdin's method, and our own script averages over energy, so counts and shares are approximate.", "A shell's centre is the mean energy of the middle 80% of its filled states, over all its element's atoms, and its marks are the means around their 10% and 90% points. Its count includes its share of the bonds, so a formally empty shell has one too.", "Energies are from the valence-band top, and states are counted down to −12 eV, or −17 for P 3p and Se 4p. A shell may have gaps between its marks, so its centre is a mean and needn't be a level. Weight in a distant band can pull a mark far out, and the centre too.", "The shares of the highest filled and the lowest empty state are means over any states that are degenerate with them. Those within 0.3 eV can differ, since a flatter band nearby can outweigh that state.", "These states are calculated without spin–orbit coupling, which would split Se 4p.", "The remaining notes are on the crystal's structure and ground state.", "r²SCAN puts Cu's and Ag's filled d levels too high, so such a compound's gap is typically 0.6 to 1.1 eV too narrow, and can close."], "caution": "Some of these results are doubtful; see the notes after them.", "values": {"filled_shells": {"Ag 4d": {"electrons_per_atom": 9.9, "centre_eV": -3.89, "lower_mark_eV": -4.8, "upper_mark_eV": -2.6}, "P 3p": {"electrons_per_atom": 3.0, "centre_eV": null, "lower_mark_eV": null, "upper_mark_eV": -3.4}, "Se 4p": {"electrons_per_atom": 4.6, "centre_eV": -3.55, "lower_mark_eV": -6.6, "upper_mark_eV": -0.9}}, "shares_within_0.3_eV_of_the_valence_band_top_percent": {"Se 4p": 74, "Ag 4d": 23, "P 3p": 1, "the rest": 3}, "shares_within_0.3_eV_of_the_conduction_band_bottom_percent": {"Se 4p": 18, "Ag 4d": 2, "the rest": 80}, "shares_of_the_highest_filled_state_percent": {"Se 4p": 77, "Ag 4d": 21, "the rest": 1}, "shares_of_the_lowest_empty_state_percent": {"Se 4p": 10, "Ag 4d": 2, "the rest": 88}}, "structure": {"cell": {"a": 7.259}, "sites": [["Ag", "6c", 0.25, 0.5, 0], ["P", "2a", 0, 0, 0], ["Se", "8e", 0.1773, 0.1773, 0.1773]], "relaxed_in": "r²SCAN", "starting_structure": "a calculated one from the Open Quantum Materials Database"}, "ground_state": {"method": "r²SCAN", "program": "our DFT code", "energy_above_hull_meV_per_atom": 31, "magnetic_order": "none"}, "notes_on_the_results": {"notes": ["Part of P 3p lies far down, among the s bands, which pull its lower mark down to −14.0 eV, and can pull its centre too, which comes out at −7.38 eV, so neither is given as a value.", "The rest of the states lies in shells that aren't named, such as most elements' outer s, or in no orbital, as between the atoms. At the conduction-band bottom it is so large that the named shells are a poor description. Most metals' empty p shells aren't projected on, so their neighbours' counts and shares take in part of that weight.", "The remaining notes are on the crystal's structure and ground state.", "Another structure of this formula, one from the Materials Project in space group Pmn2_1, lies 28 meV per atom below the crystal."]}, "run_times": {"this_property": ["Our DFT code, r²SCAN single point with density of states (16 atoms, 4×4×4 k-mesh, 8×8×8 k-mesh for the density of states): 26 s on 16 vCPUs (AMD EPYC)."]}}